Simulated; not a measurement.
{"formula": "Li4MnBr6F", "space_group": "F-43m", "property": "magnetic ground state among collinear orders", "method": {"name": "r²SCAN+U+rVV10 (U = 1.7 eV on Mn)", "program": "dft", "known_error": "On oxides and halides with a U in our tests, it told rightly whether a magnet has a net moment or is an antiferromagnet in 158 of 184, missed measured ordered moments by 0.3 μB on average, and gave an order to 10 of 11 that really have none. Its competing phases and elements may have used any of our builds. Put on one zero, their energies agreed within 0.13 meV per atom in nine of ten, but about one magnetic run in fifty ended in another state."}, "notes": ["The moments are spins alone, and a site's is that within a sphere whose radius is about 0.4 of its atom's shortest bond.", "The polarisation is averaged over about 0.1 eV."], "caution": "Some of these results are doubtful; see the notes after them.", "structure": {"cell": {"a": 10.645}, "sites": [["Li", "16e", 0.3517, 0.3517, 0.3517], ["Mn", "4a", 0, 0, 0], ["Br", "24f", 0.242, 0, 0], ["F", "4c", 0.25, 0.25, 0.25]], "relaxed_in": "r²SCAN+U+rVV10 (U = 1.7 eV on Mn)", "starting_structure": "a calculated one, made by putting other elements into a structure from the Materials Project or the Crystallography Open Database and relaxing it with the learned potential PET-OMat"}, "values": {"magnetic_order": "ferromagnetic", "kind_of_order_is_decided_in_this_method": true, "net_moment_μB_per_formula_unit": 4.0, "magnetisation_T": 0.15, "site_moments_μB": {"Mn": 4.16, "Br": -0.05}, "spin_polarisation_at_fermi_level_percent": 100, "whole_band_gap_of_the_insulating_spin_eV": 3.78, "list_of_orders": [{"order": "parallel spins", "energy_meV_per_magnetic_atom": 0}, {"order": "spins opposed in 1/4 of the Mn–Mn pairs at 7.53 Å", "energy_meV_per_magnetic_atom": 22}, {"order": "spins opposed in half of the Mn–Mn pairs at 7.53 Å", "energy_meV_per_magnetic_atom": 36}, {"order": "spins opposed in 2/3 of the Mn–Mn pairs at 7.53 Å", "energy_meV_per_magnetic_atom": 69}]}, "ground_state": {"method": "r²SCAN+U+rVV10", "program": "dft", "energy_above_hull_meV_per_atom": 104}, "notes_on_the_results": {"notes": ["By their coarse meshes of k-points, the list's energies can be several meV off.", "This is the lowest state found from eight collinear starts. The list's distances and energies, per Mn, are from rougher runs with fewer k-points, on the structure relaxed from parallel spins. With the two compared states relaxed and with the full k-points, the best other state of short period (spins opposed in half of the pairs at 7.53 Å) lies 20 meV per Mn higher. An order that turns over less often, as with two layers up and two down, or unevenly, as with one spin in four, lies closer to parallel spins, at +11.4 meV per Mn with the full k-points, but isn't counted as the best other state.", "The best other state, which lay at +36 meV per Mn in the rougher runs, has relaxed into a structure that differs from the ground state's by a strain of up to 1.8% and shifts of up to 0.08 Å. A start with parallel spins that is relaxed from there reaches no clearly lower form.", "The Mn ions lie on a symmetry axis and, by a rough count from the net moment, may have their d level partly filled. Uniform strains that split it led to no clearly lower state, but no run started from a Jahn–Teller distortion that alternates from ion to ion. So r²SCAN+U+rVV10 could have missed a gap that needs such a distortion, or an order of the orbitals or charges.", "The electrons with a U may settle in several states, and this is the lowest that a search found in this cell.", "The ground state's Fermi level lies about 0.2 eV below a gap of about 3.1 eV, with 1 hole between them for every 12 atoms. It is a half-metal, with its gap in the minority spin.", "The crystal comes out as a metal with its U, which suits insulators: a U favours moments, and an order of charges or orbitals that would open a gap can be missed."]}}